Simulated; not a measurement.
{"formula": "AgNO3", "space_group": "R3c", "property": "vacancy", "of": {"defect": "Ag vacancy", "charge": 0}, "method": {"name": "r²SCAN supercell, relaxed in a fixed cell", "program": "dft", "known_error": "In 25 pure metals the vacancy's energy was 0.3 eV from the measured one on average and up to 1.1 eV off, and five vacancies other than O's in compounds with a gap were 0.2 to 1.1 eV too low; no alloy or metallic compound was checked, and of magnetic compounds only two oxides, whose O vacancies were 0.3 and 0.9 eV too high."}, "notes": ["It is in a supercell of 80 atoms that repeats every 10.3 Å.", "In the compound the chemical potential of Ag is at most its element's, and wherever it is lower, the vacancy costs less by as much.", "Only the neutral defect was calculated, though in a crystal with a gap a charged one may cost less.", "The remaining notes are on the crystal's structure and ground state.", "r²SCAN puts Cu's and Ag's filled d levels too high, so such a compound's gap is typically 0.8 to 1.5 eV too narrow, and can close."], "caution": "Some of these results are doubtful; see the notes after them.", "structure": {"cell": {"a": 5.155, "c": 16.388}, "sites": [["Ag", "6a", 0, 0, 0], ["N", "6a", 0, 0, 0.2246], ["O", "18b", 0.1263, 0.3981, 0.3907]], "relaxed_in": "r²SCAN", "starting_structure": "a calculated one from the Materials Project"}, "values": {"formation_energy_with_its_atom_put_in_its_element_eV": 1.02, "the_same_with_no_atom_moved_eV": 1.35, "element_as": "fcc Ag (space group Fm-3m)", "change_of_net_moment_muB": 1.0}, "ground_state": {"method": "r²SCAN", "program": "dft", "energy_above_hull_meV_per_atom": 0, "magnetic_order": "none"}, "notes_on_the_results": {"notes": ["Relaxing moves the nearest atoms: 6 O by between 0.08 Å inwards and 0.05 Å outwards.", "The crystal's gap in r²SCAN is 2.22 eV, and the vacancy leaves 1.0 empty states about 0.2 eV above the valence band. Its filled levels lie up to about 0.2 eV above the valence band.", "Many real oxides, nitrides and halides trap a hole on one or two anions beside a cation's vacancy, and a functional without exact exchange tends to spread it. So such a vacancy's empty levels may lie much deeper in the gap, and nothing here shows that it is a shallow acceptor.", "A learned potential (PET-OMat) gave DFT its first guess, and found no other low minimum by pushing the atoms around this vacancy."]}, "run_times": {"this_property": ["The learned potential PET-OMat, relaxations of a supercell with a vacancy (79 atoms, 1 defect position): 2.5 min on 16 vCPUs (Intel Xeon).", "r²SCAN relaxation in a fixed cell, 3 runs (2×2×2 k-mesh, 6 steps): from 21 s (80 atoms) to 24 s (79 atoms) on 16 vCPUs, summing to 67 s.", "r²SCAN single point, 4 runs (79 atoms, spin-polarised): from 20 s to 32 s (both of those: 2×2×2 k-mesh) on 16 vCPUs, summing to 92 s.", "r²SCAN single point, 2 runs (10 atoms): 3 s (4×4×4 k-mesh) and 7 s (128 k-points) on 4 vCPUs (AMD EPYC).", "Together these used 84 vCPU-minutes.", "Its runs, timed or not, include those on the perfect crystal, but not any shared ones behind its element's energy."]}}